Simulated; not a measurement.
{"conductor": "NiSi (MnP type)", "space_group": "Pnma", "boundary": "(211) twin boundary", "disorientation_deg": 83, "series": ["The resistance of grain boundaries in NiSi (MnP type): twins by 180° about the boundary's normal", "The resistance of the (211) twin boundary in MnP type conductors"], "method": "Landauer transmission at zero bias between two semi-infinite perfect crystals, from plane-wave PAW DFT in our DFT code, in r²SCAN, PBEsol and LAK (the meta-GGA of Lebeda, Aschebrock and Kümmel), all on one structure. The junction's potential comes from a slab of 202 atoms, with about 15 Å or more of each crystal, k-points that span 38 Å or more, a Gaussian smearing of 0.1 eV and no search for lower electronic states. The program then solved that slab again with Fermi–Dirac occupations at 300 K, on k-points that it chose for an error of 1% in the resistance (146 inequivalent ones in r²SCAN, where the table of runs counts the first run's). Each crystal's potential comes from a bulk run of its own. The plane waves fade out smoothly around 480 eV in r²SCAN, 360 eV in PBEsol and 570 eV in LAK. The conductance per area, G, is averaged over the electrons' energies at 300 K, with the atoms at rest, and is summed over 564 inequivalent k-points in r²SCAN, which the program refined. With G₁ and G₂ the perfect crystals' ballistic conductances, the specific resistance is 1/G − (1/G₁ + 1/G₂)/2, a formula that takes the arriving electrons' directions to be randomised. 1 fΩ m² is 10⁻¹⁵ Ω m².", "structure_found_by": "The clean boundary is flat, ordered and at 0 K. 2,418 trials on interatomic potentials, ranked by the learned potential PET-MAD, proposed its forms, at the crystal's own composition. r²SCAN relaxed the best in a periodic bicrystal, whose boundaries are about 12 Å apart, and this is the lowest that ended soundly, or the simplest that ties with it. It was then set between two perfect crystals at r²SCAN's lattice, which were held at the offset of that bicrystal's grains, and r²SCAN relaxed the 18 Å between them again, in a slab with about 7 Å or more of each.", "tests": "On 15 ordered grain boundaries in 11 conductors, 25 Å of each crystal in the slab changed the resistance by at most 0.5%. Relaxing a region about 10 Å thicker around each of those boundaries changed its resistance by at most 2%. As a second code, SIESTA with TBtrans repeated 200 of our smaller ordered boundaries in PBEsol, on the same structures and by the same formula. Of those, 95 had a guest, and 183 were drawn at random. It gave no result on 2 more. Our DFT code's whole resistance differed from SIESTA's by a median 1.3%, and by at most 20%.", "lab_check": "We found no usable measurement of the resistance of a boundary or fault in such a compound. On elemental metals' clean boundaries this method missed its lab check, as in earlier studies, since real polycrystals resisted up to several times as much.", "results": {"r²SCAN": {"specific_resistance_fOhm_m2": 1.5, "conductance_per_fOhm_m2": 0.3232, "perfect_crystal's_ballistic_conductance_per_fOhm_m2": 0.626, "percent_of_channels_reflected": 48.4, "program's_estimate_of_the_k_sum's_error_in_the_conductance_percent": 0.7}, "PBEsol": {"specific_resistance_fOhm_m2": 1.44, "conductance_per_fOhm_m2": 0.3313, "perfect_crystal's_ballistic_conductance_per_fOhm_m2": 0.633, "percent_of_channels_reflected": 47.7, "program's_estimate_of_the_k_sum's_error_in_the_conductance_percent": 0.7}, "LAK": {"specific_resistance_fOhm_m2": 1.55, "conductance_per_fOhm_m2": 0.3158, "perfect_crystal's_ballistic_conductance_per_fOhm_m2": 0.62, "percent_of_channels_reflected": 49.1, "program's_estimate_of_the_k_sum's_error_in_the_conductance_percent": 0.6}}, "range_across_methods_as_percent_of_their_mean": 7.6, "resistivity_that_one_such_boundary_across_a_line_every_10_nm_would_add_uOhm_cm": {"r²SCAN": 15.0, "PBEsol": 14.4, "LAK": 15.5}, "copper_calculated_likewise": {"boundary": "Σ5 (210)[001] symmetric tilt boundary", "specific_resistance_fOhm_m2": {"r²SCAN": 0.142, "PBEsol": 0.14, "LAK": 0.146}, "this_boundary's_over_that": {"r²SCAN": 11, "PBEsol": 10, "LAK": 11}}, "the_boundary": {"about": "In r²SCAN, for the clean boundary in the periodic bicrystal. A bond joins unlike atoms within 2.94 Å. An atom is disturbed if its neighbours lie, as a root mean square, over a tenth of the shortest bond from their places in either grain.", "lattice_constants_A": [5.111, 3.345, 5.569], "energy_J_m2": 0.635, "excess_volume_A3_per_A2": 0.07, "repeat's_area_A2": 49.9, "the_boundary's_plane_is": "a glide plane", "disturbed_atoms_per_nm2": 40.1, "net_bonds_missing_per_nm2": 0.0, "shortest_distances_A": {"bicrystal": {"Ni–Ni": 2.56, "Ni–Si": 2.23, "Si–Si": 2.41}, "bulk": {"Ni–Ni": 2.64, "Ni–Si": 2.26, "Si–Si": 2.65}}}, "its_electrons": {"method": "r²SCAN", "percent_reflected_at_0.15_eV_below_the_Fermi_level_at_it_and_0.15_eV_above": [47, 48, 50], "least_and_most_Bader_charge_e": {"between_the_crystals": {"Si": [0.45, 0.61], "Ni": [-0.71, -0.37]}, "in_the_lower_crystal": {"Ni": -0.53, "Si": 0.52}}}, "structure": {"repeat_in_the_plane_A": [[6.4961, 0.0, 0.0], [-3.052, 7.6816, 0.0]], "lower_crystal": {"fills_the_heights_below_A": 2.309, "vectors_A": [[6.4961, 0.0, 0.0], [-3.052, 7.6816, 0.0], [1.7221, 2.1405, 1.9078]], "atoms_A": [["Ni", -2.095, 3.464, 3.762], ["Ni", 1.153, 1.816, 5.611], ["Ni", 0.569, 0.377, 7.752], ["Ni", -2.679, 2.025, 5.903], ["Si", 0.796, 1.586, 3.26], ["Si", -0.73, 3.242, 5.711], ["Si", -2.322, 2.255, 8.254], ["Si", -0.796, 0.599, 5.803]]}, "atoms_between_A": [["Si", 2.454, 3.515, 2.53], ["Si", 0.798, 1.585, 3.248], ["Ni", 2.877, 7.363, 3.718], ["Ni", 4.4, 3.466, 3.769], ["Si", 4.044, 1.099, 3.802], ["Si", 0.926, 6.144, 3.89], ["Ni", 0.568, 3.776, 3.932], ["Ni", -0.954, 7.567, 3.997], ["Si", 4.17, 5.656, 4.435], ["Si", 2.507, 3.719, 5.176], ["Ni", 1.145, 1.79, 5.589], ["Ni", -0.381, 5.595, 5.652], ["Si", -0.731, 3.223, 5.708], ["Si", 5.689, 0.588, 5.836], ["Ni", 2.287, 5.915, 5.839], ["Ni", 3.799, 2.014, 5.899], ["Si", 2.443, 0.103, 6.371], ["Si", -2.251, 5.86, 7.073], ["Ni", 2.863, 3.983, 7.527], ["Si", 0.977, 5.385, 7.586], ["Ni", 4.384, 0.076, 7.614], ["Si", 0.927, 2.723, 7.674], ["Ni", 0.569, 0.36, 7.782], ["Ni", -0.937, 4.148, 7.803], ["Si", 4.136, 2.26, 8.238], ["Si", 2.476, 0.357, 9.087], ["Ni", -1.899, 6.071, 9.367], ["Ni", -0.393, 2.144, 9.42], ["Si", 2.71, 7.463, 9.596], ["Ni", 2.249, 2.544, 9.618], ["Ni", 0.676, 6.284, 9.629], ["Si", 2.603, 4.932, 9.662], ["Si", -0.58, 4.305, 10.123], ["Si", 4.213, 2.511, 10.84], ["Si", 0.837, 2.356, 11.413], ["Ni", 4.039, 4.691, 11.45], ["Ni", 1.251, 4.624, 11.517], ["Ni", 2.777, 0.783, 11.511], ["Ni", 5.565, 0.85, 11.578], ["Si", -0.689, 6.197, 11.615], ["Si", 2.687, 6.352, 12.188], ["Si", 0.946, 0.464, 12.905], ["Si", 4.129, 1.091, 13.366], ["Ni", 2.202, 2.443, 13.399], ["Ni", 0.723, 6.385, 13.41], ["Si", 4.236, 3.622, 13.432], ["Ni", -1.919, 5.985, 13.608], ["Ni", -0.373, 2.23, 13.661], ["Si", 0.95, 4.198, 13.941], ["Si", 2.61, 6.1, 14.79], ["Ni", 0.589, 0.307, 15.225], ["Ni", -0.957, 4.2, 15.246], ["Si", -0.599, 6.564, 15.354], ["Ni", 2.858, 3.916, 15.414], ["Si", 2.503, 1.544, 15.442], ["Ni", 4.389, 0.142, 15.501], ["Si", -0.725, 2.019, 15.955], ["Si", 0.917, 3.944, 16.657], ["Ni", 2.273, 5.855, 17.129], ["Ni", 3.813, 2.074, 17.189], ["Si", 4.163, 4.429, 17.191], ["Si", -2.257, 7.064, 17.32], ["Ni", 1.145, 1.755, 17.376], ["Ni", -0.381, 5.631, 17.439], ["Si", 0.981, 7.559, 17.852], ["Si", 5.696, 1.815, 18.593], ["Ni", 0.572, 3.726, 19.03], ["Ni", -0.958, 7.617, 19.096], ["Si", 2.452, 2.303, 19.137], ["Si", 2.518, 4.94, 19.226], ["Ni", 2.874, 7.307, 19.259], ["Ni", 4.403, 3.522, 19.31], ["Si", -0.728, 5.425, 19.78], ["Si", 0.928, 7.356, 20.498]], "upper_crystal": {"fills_the_heights_above_A": 20.719, "vectors_A": [[-6.4961, 0.0, 0.0], [3.052, -7.6816, 0.0], [-1.7221, -2.1405, 1.9078]], "atoms_A": [["Ni", 5.539, 4.218, 15.276], ["Ni", 2.291, 5.866, 17.125], ["Ni", 2.875, 7.305, 19.266], ["Ni", 6.123, 5.657, 17.417], ["Si", 2.649, 6.096, 14.774], ["Si", 4.175, 4.44, 17.225], ["Si", 5.766, 5.427, 19.768], ["Si", 4.24, 7.083, 17.317]]}}, "run_times": ["r²SCAN relaxation between two leads, in our DFT code (136 atoms): 14 s on one H200.", "r²SCAN transmission in our DFT code (202 atoms): 327 s on one H200.", "PBEsol transmission in our DFT code (202 atoms): 244 s on one H200.", "LAK transmission in our DFT code (202 atoms): 449 s on one H200."]}